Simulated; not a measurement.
{"formula": "CeMoO4Cl", "space_group": "Pc", "property": "relaxed structure and ground state", "method": {"name": "r²SCANh", "program": "dft", "in_general": "The crystal is relaxed with density functional theory in a plane-wave PAW code, using r²SCANh, a hybrid of r²SCAN with a tenth of exact exchange, with spin. DFT starts from a learned potential's guess (PET-MAD or PET-OMat) where that lies near the starting structure, and from the starting structure too where the guess goes far. A few collinear magnetic orders are tried wherever a moment survives, and the relaxation keeps the starting symmetry unless such an order lowers it. All this is at 0 K, for perfectly ordered crystals, without zero-point energy, spin–orbit coupling, a Hubbard U or long-range dispersion forces. Here r²SCAN relaxes each crystal first and searches its magnetic orders. r²SCANh then relaxes it again on a coarser k-mesh, and its energy is corrected to the usual mesh by the change that r²SCAN shows between the two. That leaves an error of about 2 meV per atom in an insulator, and up to 20 in a metal. Where both functionals give a crystal no moments and a gap of over 0.15 eV, and r²SCAN shows that the coarser mesh displaces its structure, that is corrected in the same way.", "caveats": ["Elemental Ce has several states of the f electrons in r²SCANh, and we haven't checked that the lowest is found. So a formation energy is less sure than usual."]}, "notes": ["Ce's 4f electrons are in the valence. Functionals often place such levels poorly, and we haven't tested r²SCANh on them.", "Elemental Ce has several states of the f electrons in r²SCANh, and we haven't checked that the lowest is found. So a formation energy is less sure than usual."], "structure": {"cell": {"a": 9.555, "b": 5.822, "c": 7.916, "beta": 90.02}, "sites": [["Ce", "2a", 0, 0.0521, 0], ["Ce", "2a", 0.4195, 0.4472, 0.2489], ["Mo", "2a", 0.5669, 0.002, 0.0338], ["Mo", "2a", 0.8528, 0.4938, 0.7829], ["O", "2a", 0.4752, 0.2683, 0.5247], ["O", "2a", 0.4818, 0.2613, 0.9677], ["O", "2a", 0.554, 0.0658, 0.2512], ["O", "2a", 0.674, 0.5081, 0.2437], ["O", "2a", 0.7457, 0.0162, 0.4972], ["O", "2a", 0.8649, 0.4321, 0.0008], ["O", "2a", 0.9388, 0.2314, 0.2747], ["O", "2a", 0.9441, 0.2394, 0.7182], ["Cl", "2a", 0.1876, 0.4854, 0.9958], ["Cl", "2a", 0.2321, 0.0114, 0.2485]], "relaxed_in": "r²SCANh", "starting_structure": "a measured one from the Crystallography Open Database", "before_relaxation": {"space_group": "Pc", "cell": {"a": 9.551, "b": 5.793, "c": 7.95, "beta": 90.01}, "sites": [["Ce", "2a", 0, 0.0497, 0], ["Ce", "2a", 0.414, 0.4504, 0.2494], ["Mo", "2a", 0.5642, 0.002, 0.0349], ["Mo", "2a", 0.8492, 0.4941, 0.7833], ["O", "2a", 0.4694, 0.2714, 0.5238], ["O", "2a", 0.4751, 0.2634, 0.9682], ["O", "2a", 0.5465, 0.0702, 0.2514], ["O", "2a", 0.6711, 0.4984, 0.2404], ["O", "2a", 0.7446, 0.0269, 0.5009], ["O", "2a", 0.8568, 0.4391, 0.0015], ["O", "2a", 0.9351, 0.2304, 0.2746], ["O", "2a", 0.9403, 0.239, 0.7199], ["Cl", "2a", 0.1822, 0.4896, 0.9986], ["Cl", "2a", 0.2301, 0.0092, 0.2474]]}}, "values": {"volume_Å3_per_atom": 15.73, "density_g_per_cm3": 5.06, "formation_energy_eV_per_atom": -2.772, "band_gap_eV": 2.03, "least_direct_gap_eV": 2.03, "magnetic_order": "antiferromagnetic", "net_spin_moment_μB_per_formula_unit": 0.0, "largest_atomic_spin_moment_μB": 0.95}, "measured": ["Measured at 297 K: a = 9.551 Å, b = 5.793 Å, c = 7.950 Å and β = 90.01° (Jiao et al., Dalton Transactions, 2023; COD 7714750). The relaxed volume is 0.1% larger. In the measured cell, the relaxed fractional coordinates put every atom within 0.08 Å of its measured place."], "notes_on_the_results": {"notes": ["Relaxed CeMoO₄Cl: space group Pc, 28 atoms in the primitive cell, 15.73 Å³ per atom, 5.06 g/cm³", "Neighbours: Ce1 and Ce2 have 6 O at 2.46 to 2.57 Å and 3 Cl at 2.97 to 3.11 Å [1 more Cl at 3.74 to 3.76 Å]. Mo1 and Mo2 have 5 O (4 at 1.74 to 1.80 and 1 at 2.27 to 2.28 Å) [distorted MoO₅ trigonal bipyramid]. O1, O2, O7 and O8 have 1 Mo at 1.79 to 1.80 Å and 2 Ce at 2.48 to 2.55 Å. O3 and O6 have 2 Mo (1 at 1.77 and 1 at 2.27 to 2.28 Å) (156 to 157° apart) and 1 Ce at 2.56 to 2.57 Å. O4 and O5 have 1 Mo at 1.74 Å and 1 Ce at 2.46 Å. Cl1 and Cl2 have 3 Ce at 2.97 to 3.11 Å. The shortest Ce–Mo distance is 3.40 Å and Mo–Mo 3.96 Å.", "DFT ends in this structure both from the starting structure and from a learned potential's guess. Those two relaxations were in r²SCAN, from whose result r²SCANh went on.", "Formation energy: −2.772 eV per atom, from double hcp Ce (space group P6_3/mmc, ferrimagnetic in the lowest state that our search found in r²SCANh; r²SCANh puts this form 228 meV per atom lower than fcc Ce), bcc Mo (space group Im-3m), O₂ molecules and Cl₂ molecules.", "Magnetism: undecided, since the states that were compared may fill their orbitals differently. The results here are for the one that ends lowest, which is antiferromagnetic, with no net moment. That doubt is from r²SCAN's search. Spins are opposed in all of the Ce2–Ce2 pairs at 4.01 Å and in none of the Ce1–Ce2 pairs at 5.02 Å. The moments within atomic spheres, whose radii are about 0.4 of each atom's shortest bond and so grow with it, are Ce1 ±0.95, Ce2 ±0.95 μB. r²SCAN searched the magnetic orders from 19 collinear starts, and its best with opposed spins was then relaxed in r²SCANh, as were parallel spins. In r²SCANh it lies 12.7 meV per Ce below them. The hybrid's coarser k-mesh shifts r²SCAN's own difference between the two by 13 meV per Ce, and may shift the hybrid's by much of that. So that difference isn't given as the energy between orders.", "r²SCAN had relaxed the crystal to 15.75 Å³ per atom.", "Band gap (r²SCANh): 2.03 eV, direct. That is in the zone of the magnetic cell, which is twice as large as the crystal's primitive cell and folds its bands. On this structure r²SCAN's gap is 0.75 eV, and direct."]}, "run_times": {"this_calculation": ["The learned potential PET-MAD, first guess at the structure, which DFT may not use (28 atoms): 16 s on 4 vCPUs (AMD EPYC).", "r²SCAN single point, with its SCF unconverged, 3 runs (spin-polarised): from 1.9 min (28 atoms, 24 k-points) to 9.2 min (56 atoms, 48 k-points) on 16 vCPUs (AMD EPYC), summing to 13 min.", "r²SCAN single point, with its SCF unconverged (56 atoms, 4 k-points, spin-polarised): 6.1 min on 4 vCPUs (AMD EPYC).", "r²SCAN single point, 30 runs (spin-polarised): from 73 s (28 atoms, 32 k-points, light settings) to 31 min (56 atoms, 18 k-points, light settings) on 16 vCPUs, summing to 4.2 h.", "r²SCAN single point, 2 runs (28 atoms): 2.8 min (32 k-points, light settings) and 5.3 min (8 k-points, spin-polarised) on 4 vCPUs (Intel Xeon).", "r²SCAN relaxation, with its SCF unconverged, 3 runs (spin-polarised): from 1.8 min (28 atoms, 24 k-points) to 7.4 min (56 atoms, 24 k-points) on 16 vCPUs, summing to 16 min.", "r²SCAN relaxation, 2 runs (spin-polarised): 16 min (56 atoms, 24 k-points, 9 steps) and 33 min (28 atoms, 90 k-points, 18 steps) on 32 vCPUs (AMD EPYC).", "r²SCAN relaxation (28 atoms, 24 k-points, spin-polarised, 7 steps): 9.8 min on 16 vCPUs (AMD EPYC).", "r²SCANh single point, 2 runs (spin-polarised): 18 min (28 atoms, 8 k-points) and 97 min (56 atoms, 4 k-points) on 16 vCPUs (AMD EPYC).", "r²SCANh single point (56 atoms, 9 k-points, spin-polarised): 61 min on 32 vCPUs (Intel Xeon).", "PBEsol+U single point, with its SCF unconverged, 4 runs (spin-polarised): from 2.7 min (28 atoms, 8 k-points) to 7.5 min (56 atoms, 4 k-points) on 4 vCPUs (AMD EPYC), summing to 22 min.", "PBEsol+U single point, 2 runs (spin-polarised): 6.5 min (56 atoms, 4 k-points) and 7.5 min (28 atoms, 8 k-points) on 16 vCPUs.", "PBEsol+U single point (28 atoms, 8 k-points, spin-polarised): 27 s on 4 vCPUs (AMD EPYC).", "PBEsol+U search for the lowest filling of the orbitals, with its SCF unconverged (56 atoms, 4 k-points, spin-polarised, light settings): 7.4 min on 4 vCPUs (AMD EPYC).", "r²SCANh single point, with its SCF unconverged, 4 runs (spin-polarised): from 2.5 min (28 atoms, 8 k-points) to 26 min (56 atoms, 4 k-points) on 16 vCPUs, summing to 51 min.", "PBEsol+U search for the lowest filling of the orbitals (28 atoms, 8 k-points, spin-polarised, light settings): 4.7 min on 4 vCPUs (AMD EPYC).", "r²SCANh relaxation, with its SCF unconverged (56 atoms, 4 k-points, spin-polarised): 5.5 min on 16 vCPUs (AMD EPYC).", "r²SCANh relaxation, 2 runs (spin-polarised): 66 min (28 atoms, 8 k-points, 8 steps) and 11 h (56 atoms, 4 k-points, 7 steps) on 16 vCPUs (AMD EPYC).", "r²SCAN single point with band energies, 2 runs (56 atoms, 48 k-points, spin-polarised): 15 min (bands at 31 k-points) and 22 min (bands at 78 k-points) on 16 vCPUs.", "r²SCANh single point with band energies (56 atoms, 9 k-points, bands at 1 k-point, spin-polarised): 38 min on 32 vCPUs (AMD EPYC).", "Together these used 411 vCPU-hours."]}}